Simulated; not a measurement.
{"formula": "Li2B6O9F2", "space_group": "Cc", "property": "point defect", "of": {"defect": "O on F's site", "site": ["F", "4a", 0.2654, 0.3597, 0.1516]}, "method": {"name": "r²SCAN supercell at one k-point, searched from several starting structures in PBEsol, corrected for its size, and set against HSE06's band edges", "program": "VASP 6.6.1, with our DFT code for the band edges and the permittivity, and pydefect 0.10.1 for the correction"}, "notes": ["The remaining notes are on the crystal's structure and ground state.", "The gap in r²SCAN is typically 20 to 30% too narrow, by our tests."], "caution": "Some of these results are doubtful; see the notes after them.", "structure": {"cell": {"a": 4.817, "b": 16.19, "c": 10.027, "beta": 91.91}, "sites": [["Li", "4a", 0, 0.036, 0], ["Li", "4a", 0.0807, 0.2545, 0.17], ["B", "4a", -0.007, 0.0951, 0.707], ["B", "4a", 0.039, 0.3683, 0.6027], ["B", "4a", 0.2295, 0.2573, 0.4608], ["B", "4a", 0.245, 0.4663, 0.765], ["B", "4a", 0.3429, 0.1634, 0.8754], ["B", "4a", 0.4835, 0.148, 0.3419], ["O", "4a", 0.0235, 0.269, 0.3651], ["O", "4a", 0.1549, 0.4178, 0.868], ["O", "4a", 0.1813, 0.153, 0.7664], ["O", "4a", 0.192, 0.4442, 0.6355], ["O", "4a", 0.2514, 0.3057, 0.5701], ["O", "4a", 0.342, 0.1174, 0.9892], ["O", "4a", 0.3822, 0.1636, 0.2157], ["O", "4a", 0.3951, 0.4656, 0.3027], ["O", "4a", 0.4248, 0.1974, 0.4483], ["F", "4a", 0.1241, 0.054, 0.6004], ["F", "4a", 0.2654, 0.3597, 0.1516]], "relaxed_in": "r²SCAN", "starting_structure": "a calculated one from the Materials Project"}, "values": {"host_band_gap_eV": 8.12, "stable_charges": [1, 0, -1], "transition_levels": [{"charges": "+1/0", "above_valence_band_eV": null, "below_conduction_band_eV": null}, {"charges": "0/-1", "above_valence_band_eV": 2.48, "below_conduction_band_eV": 5.64}], "formation_energy_with_fermi_level_at_valence_band_top_eV": {"+1": null, "0": 2.18, "-1": 4.66}, "formation_energy_with_fermi_level_in_mid_gap_eV": 0.6, "growth_for_these_energies": {"favours_the_defect": "most", "chemical_potentials_from_elements_at_0_K_eV": {"O": -1.1, "F": -2.76}, "in_equilibrium_with": ["O₂ gas at 1000 K and 1 bar", "solid LiB₃O₅ from the Materials Project"]}, "opposite_growth": {"chemical_potentials_from_elements_at_0_K_eV": {"O": -4.12, "F": -4.2}, "in_equilibrium_with": ["solid LiB₆O₉F from the Materials Project", "solid B₆O from the Materials Project", "solid Li₂B₃O₄F₃ from the Materials Project"], "adds_to_formation_energy_eV": 1.58}, "unpaired_electrons": {"+1": null, "0": 1, "-1": 0}, "capture_of_a_carrier": {"charge_before": 0, "captures": "electron", "zero_phonon_line_eV": 5.64, "relaxation_energy_eV": 1.5, "mean_phonon_energy_meV": 114, "huang_rhys_factor": 13.1, "classical_barrier_to_nonradiative_capture_eV": 2.86, "emission_peak_if_radiative_eV": 4.14, "emission_width_at_300_K_eV": 0.99}}, "ground_state": {"method": "r²SCAN", "program": "our DFT code", "energy_above_hull_meV_per_atom": 0, "magnetic_order": "none"}, "notes_on_the_results": {"notes": ["Charges from +1 to −1 were calculated, in a supercell of 114 atoms whose images lie 10.9 Å apart. There, at one mean-value k-point, away from Γ, VASP relaxed about 18 defect structures with PBEsol, and then, with r²SCAN, the best at each charge that the defect held. A relaxation stops, often at its first step in the second functional, once it is predicted to gain under 4 meV more in the first or 8 meV in the second, and that gain is counted. One that runs out of steps may have up to 50 meV left. The size correction (after Kumagai and Oba) uses a static permittivity of 4.5 to 4.9 by axis. Of two sites it is on the one that is lowest at a charge of −1, by 1.10 eV in PBEsol. Its other charges were started only there, and on another site its levels may differ.", "Aligned by the mean electrostatic potential, HSE06's valence-band top lies 0.85 eV below r²SCAN's, and its conduction-band bottom 0.34 eV above r²SCAN's, whose gap is 6.93 eV with the supercell's settings. Unless it is said below, a deep level stays put while those edges move, so its depth changes by that edge's shift.", "At a charge of −1, it has 2 B at 1.43 to 1.48 Å and 1 Li at 2.00 Å, where F had 1 B at 1.42 Å and 1 Li at 1.93 Å, and lies 1.1 Å off the site, and one B atom has moved 1.0 Å towards the defect's site. At a charge of 0, with one unpaired electron and 83% of the atoms' spin on two O, it has 2 B at 1.54 Å and 1 Li at 2.20 Å, where F had 1 B at 1.42 Å and 1 Li at 1.93 Å, and lies 1.2 Å off the site, and one Li atom has moved 1.0 Å off its site. At a charge of +1, it has 1 O at 1.48 Å and 1 B at 1.57 Å, where F had 1 B at 1.42 Å and 1 Li at 1.93 Å (of which 1 Li is now 2.14 Å away), and lies 0.7 Å off the site, and one O atom has moved 1.4 Å towards the defect's site.", "At a charge of 0 the defect can capture an electron from the conduction-band bottom, which frees 5.64 eV. The atoms then move, by 2.5 amu^½ Å in mass-weighted distance, and give 1.50 eV to phonons, so the emission peaks at 4.14 eV. Of that relaxation, 0.41 eV is the correction for the cell's size, mostly for the ions' polarisation beyond it. The motion and its forces are only those within the cell. By the forces that set off that motion, the phonons' mean energy is 114 meV, and so the Huang–Rhys factor is 13. That makes the band 0.97 eV wide at half its height in the cold, and 0.99 eV at 300 K. The two states' parabolas cross 2.9 eV up, which is the classical barrier to capture without light. Any error in HSE06's gap passes into these energies. Stiff modes rule the phonons' mean energy, so the Huang–Rhys factor is a lower bound. The electron is taken from its band's edge, though by this method it first traps itself in this crystal, by perhaps 1.62 eV, which would lower the zero-phonon line by as much. In our tests in GaN, this method's emission peaks were 0.15 to 0.9 eV too low.", "F₂ and O₂ are taken as no richer than at 1000 K and 1 bar, and all else is at 0 K. With the Fermi level less than 3.46 eV below the conduction-band bottom its energy is below zero, so it would form until it had pushed the Fermi level back.", "By this method, the last hole at a charge of +1 is bound hardly more deeply, if at all, than one that traps itself in the perfect crystal, which gains 1.26 eV with its self-interaction avoided. So it may belong or pass to the host, and that charge may not be stable. Only the nearest neighbours are listed, so longer bonds may be left out. HSE06 often makes so wide a gap too narrow, by a few tenths of an eV or, in the widest, by over 2 eV, so levels may lie further from one edge or both than is given, and one just inside the true gap may be missed. The edges' error also passes into the formation energies of charged states, and of those with a shallow or localised carrier.", "At positive charges the search also started with this O bonded to a neighbouring atom. The sites were compared without such starts, which only the reported one had. Where that left a charge with several likely forms, r²SCAN relaxed each, and chose among them. A lower form that none of the starts leads to isn't ruled out.", "With two or more holes, this defect may have a lower structure than the search found, since the atoms around it can then bond or move in more ways than were tried. So the values that this is likeliest to change aren't given, and the others are for the structures that were found."], "on_the_method": {"known_error": "This sort of defect wasn't checked systematically, but donors' levels deeper than 0.1 eV were 0.4 eV from measured ones on average, and anion vacancies' 0.6 eV; formation energies were 0.5 eV off for Schottky and Frenkel pairs, nearly all in halides, and a like calculation of neutral oxygen vacancies was 0.8 eV off."}}, "run_times": {"this_property": ["Our DFT code, r²SCAN single point (38 atoms, 30 k-points): 26 s on 4 vCPUs (Intel Xeon).", "Our DFT code, HSE06 single point with band energies (38 atoms, 20 k-points, bands at 1 k-point): 94 s on 16 vCPUs (AMD EPYC).", "Our DFT code, r²SCAN single point with band energies (38 atoms, 48 k-points, bands at 4 k-points): 9 s on 16 vCPUs (AMD EPYC).", "Our DFT code, r²SCAN DFPT Γ-point phonons, permittivity and Born charges with their ground state (38 atoms, 30 k-points, further k-points of its own for the field's response): 99 s on 16 vCPUs (AMD EPYC).", "pydefect, finite-size charge corrections, 20 runs: 2 to 5 s each on 4 vCPUs, summing to 54 s.", "Its runs, timed or not, include those on the perfect crystal, and any on an element, but not those behind its hull of competing phases."]}}